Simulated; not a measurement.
{"formula": "MnSi2", "space_group": "I4/mmm", "property": "magnetic moments under pressure", "method": {"name": "r²SCAN, from cells of slightly less and more volume with the shape and atoms relaxed, at 0 K", "program": "dft", "known_error": "In our tests of r²SCAN on three strongly magnetic metals, the net moment's fall with pressure was within 12% of the measured one in two of them, but three times too small in YFe₂, and in 29 crystals whose d ln m/d ln V was 1 or more, another meta-GGA found no magnetic order in half, and typically differed by a factor of two in the rest."}, "notes": ["r²SCAN can give V, Cr or Mn moments that are too large, or that the real metal lacks, and may then make it far too soft. In one test, on ten metals in which a third or more of the atoms were of those elements and had at least 1 μB, three bulk moduli were 24 to 43% below the measured ones, and the rest within 18%.", "The remaining notes are on the crystal's structure and ground state.", "r²SCAN can give a metal moments that are too large, or that the real one lacks, and can choose the wrong order."], "structure": {"cell": {"a": 3.092, "c": 7.302}, "sites": [["Mn", "2a", 0, 0, 0], ["Si", "4e", 0, 0, 0.3375]], "relaxed_in": "r²SCAN", "starting_structure": "a calculated one from the Alexandria database"}, "values": {"log_moment_slope_with_log_volume": 3.56, "hydrostatic_bulk_modulus_GPa": 171}, "ground_state": {"method": "r²SCAN", "program": "dft", "energy_above_hull_meV_per_atom": 39, "magnetic_order": "antiferromagnetic"}, "notes_on_the_results": {"notes": ["With 2% less and more volume (steps of 0.02 in ln V), and the shape and atoms relaxed, in the same magnetic order, the pressure changes by +3.66 and −3.17 GPa, which is a bulk modulus of 171 GPa. Each 1% of volume changes a by 0.38% and c by 0.24%.", "The integral of the spin density's size, which is 0.56 μB per atom, changes by −6.42% when squeezed and by +7.84% when stretched, so d ln m/d ln V is 3.56."]}, "run_times": {"this_property": ["r²SCAN relaxation in a fixed cell, 5 runs (6 atoms, 1,210 k-points, spin-polarised): from 8 s to 10 s (both of those: 2 steps) on 16 vCPUs (AMD EPYC), summing to 42 s."]}}